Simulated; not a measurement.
{"formula": "BaCaAu4In2", "space_group": "R-3m", "property": "orbital make-up of the electronic states", "method": {"name": "r²SCAN, with Löwdin's projections of the states", "program": "our DFT code", "known_error": "In our tests on 61 crystals, our DFT code and VASP agreed within 0.05 eV on a centre and 1 point on a share nine times in ten, but another choice of orbitals often changes a share by 10 to 60% of itself, and typically moves a centre by 0.1 eV, or by 0.3 for an early metal's d and 0.7 for a metal's p."}, "notes": ["Our DFT code projects the states on free atoms' orbitals, made orthogonal by Löwdin's method, and our own script averages over energy, so counts and shares are approximate.", "A shell's centre is the mean energy of the middle 80% of its filled states, over all its element's atoms, and its marks are the means around their 10% and 90% points. Its count includes its share of the bonds, so a formally empty shell has one too.", "Energies are from the Fermi level, and states are counted down to −12 eV, or −17 for Ba 5p, In 5s and In 5p. A shell may have gaps between its marks, so its centre is a mean and needn't be a level. Weight in a distant band can pull a mark far out, and the centre too.", "Densities of states are of both spins, and are converged to about 5%, except beside narrow peaks and in dips. Those at the Fermi level are averaged over about 0.1 eV, so beside a steep edge they take in its tail.", "The rest of the states lies in shells that aren't named, such as most elements' outer s, or in no orbital, as between the atoms. Most metals' empty p shells aren't projected on, so their neighbours' counts and shares take in part of that weight.", "The empty d shells of Ba and Ca are projected on for the shares, and not for the counts.", "The d shells of Ba and Ca are wide enough to take in part of the neighbours' states, so their weight at the Fermi level can be too high.", "These states are calculated without spin–orbit coupling, which would split Au 5d, Ba 5p and In 5p."], "structure": {"cell": {"a": 4.777, "c": 30.369}, "sites": [["Ba", "3a", 0, 0, 0], ["Ca", "3b", 0, 0, 0.5], ["Au", "6c", 0, 0, 0.1155], ["Au", "6c", 0, 0, 0.4011], ["In", "6c", 0, 0, 0.2394]], "relaxed_in": "r²SCAN", "starting_structure": "a calculated one from the Alexandria database"}, "values": {"filled_shells": {"Ba 5p": {"electrons_per_atom": 6.0, "centre_eV": -13.85, "lower_mark_eV": -13.9, "upper_mark_eV": -13.6}, "Au 5d": {"electrons_per_atom": 9.7, "centre_eV": -4.66, "lower_mark_eV": -5.6, "upper_mark_eV": -3.7}, "In 5s": {"electrons_per_atom": 1.5, "centre_eV": -5.71, "lower_mark_eV": -8.1, "upper_mark_eV": -1.3}, "In 5p": {"electrons_per_atom": 2.6, "centre_eV": -2.96, "lower_mark_eV": -6.2, "upper_mark_eV": -0.3}}, "states_at_the_fermi_level_per_eV_per_atom": 0.49, "mean_states_per_eV_per_atom_in_ranges_from_the_fermi_level": {"−1.5 to 0 eV": 0.34, "−0.3 to 0 eV": 0.45, "0 to 0.3 eV": 0.52, "0 to 1.5 eV": 0.46}, "shares_at_the_fermi_level_percent": {"In 5p": 44, "Ba 5d": 15, "Au 5d": 8, "Ca 3d": 8, "In 5s": 4, "the rest": 22}, "states_at_the_fermi_level_per_eV_per_atom_of_its_element": {"Ba 5d": 0.57, "Ca 3d": 0.3, "Au 5d": 0.076, "In 5s": 0.071, "In 5p": 0.87}}, "ground_state": {"method": "r²SCAN", "program": "our DFT code", "energy_above_hull_meV_per_atom": 75, "magnetic_order": "none"}, "notes_on_the_results": {"notes": ["Within 1.5 eV of the Fermi level the density of states, per eV and atom and averaged over about 0.1 eV, is highest (0.52) at +0.15 eV. Within 1.5 eV of the Fermi level it is lowest (0.24) at −1.25 eV."]}, "run_times": {"this_property": ["Our DFT code, r²SCAN single point with density of states, 2 runs (8 atoms, 9×9×9 k-mesh, 16×16×16 k-mesh for the density of states): 34 to 37 s each on 16 vCPUs (AMD EPYC).", "Of these, the runs added for the analysis of the shells (methods run: r²SCAN) used 9.9 vCPU-minutes.", "Of these, the runs added for the analysis of the Fermi level (methods run: r²SCAN) used 9.1 vCPU-minutes.", "A calculation may also rest on runs that weren't added for it."]}}